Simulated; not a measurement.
{"formula": "C15H8Br2O3", "space_group": "P-1", "property": "relaxed structure and formation energy", "method": {"name": "r²SCAN+rVV10", "program": "dft", "known_error": "On molecular and organic crystals with hydrogen in our tests, none with a Hubbard U, it put 14 formation energies 0.1 eV per atom below their measured enthalpies, and made volumes 5% too small, on average. Its competing phases and elements may have used any of our builds. Put on one zero, their energies agreed within 0.13 meV per atom in nine of ten, but about one magnetic run in fifty ended in another state."}, "notes": ["The hull is built from a list of measured and predicted phases of these elements, in the same method. Most of those were relaxed by a learned potential and then loosely by DFT, which in a few left the potential's cell as it was.", "The formation energy leaves out zero-point energy, which matters with so much hydrogen.", "The cohesive energy is relative to free atoms, and not to free molecules.", "An organic compound can lie far above the hull and still keep, since its bonds change only over high barriers.", "The groups are judged by their atoms' distances, and leave out bonds to metals.", "A label such as C1 counts that element's sites, in the structure's order.", "The formation energy is relative to graphite, H₂ molecules, O₂ molecules and solid Br₂.", "Our list of phases has no other structure of this formula, so none was compared.", "In a crystal of molecules, the gap in r²SCAN+rVV10 was typically 35 to 45% narrower than by G₀W₀ in our tests."], "structure": {"cell": {"a": 6.762, "b": 6.786, "c": 14.703, "alpha": 91.71, "beta": 101.79, "gamma": 99.02}, "sites": [["C", "2i", 0.1834, 0.1609, 0.3424], ["C", "2i", 0.2099, 0.2343, 0.2579], ["C", "2i", 0.2065, 0.2953, 0.4184], ["C", "2i", 0.1981, 0.3236, 0.7695], ["C", "2i", 0.213, 0.392, 0.8609], ["C", "2i", 0.229, 0.4671, 0.7066], ["C", "2i", 0.2606, 0.4374, 0.2472], ["C", "2i", 0.2572, 0.501, 0.4097], ["C", "2i", 0.2587, 0.5973, 0.8867], ["C", "2i", 0.2845, 0.5697, 0.3234], ["C", "2i", 0.2694, 0.616, 0.5798], ["C", "2i", 0.2756, 0.6725, 0.7326], ["C", "2i", 0.2862, 0.6545, 0.4866], ["C", "2i", 0.2913, 0.7412, 0.8247], ["C", "2i", 0.3027, 0.7666, 0.6499], ["H", "2i", 0.15, 0.0021, 0.3505], ["H", "2i", 0.165, 0.1658, 0.7483], ["H", "2i", 0.1865, 0.238, 0.4844], ["H", "2i", 0.1902, 0.2866, 0.9132], ["H", "2i", 0.2825, 0.4897, 0.1805], ["H", "2i", 0.3272, 0.7287, 0.3174], ["H", "2i", 0.3292, 0.8987, 0.8464], ["H", "2i", 0.3685, 0.9692, 0.5753], ["O", "2i", 0.2232, 0.4304, 0.6146], ["O", "2i", 0.3315, 0.8358, 0.4716], ["O", "2i", 0.3524, 0.9601, 0.6413], ["Br", "2i", 0.1808, 0.0543, 0.153], ["Br", "2i", 0.2805, 0.6815, 0.0132]], "relaxed_in": "r²SCAN+rVV10", "before_relaxation": {"source": "a measured one from the Crystallography Open Database", "space_group": "P-1", "cell": {"a": 7.072, "b": 7.088, "c": 14.607, "alpha": 92.23, "beta": 103.09, "gamma": 101.22}, "sites": [["C", "2i", 0.1782, 0.1728, 0.3436], ["C", "2i", 0.1985, 0.2348, 0.2578], ["C", "2i", 0.2066, 0.3079, 0.4185], ["C", "2i", 0.2081, 0.3483, 0.7698], ["C", "2i", 0.2255, 0.4185, 0.862], ["C", "2i", 0.2395, 0.4887, 0.7075], ["C", "2i", 0.2471, 0.428, 0.245], ["C", "2i", 0.2555, 0.5043, 0.408], ["C", "2i", 0.2717, 0.6158, 0.889], ["C", "2i", 0.2757, 0.5607, 0.3198], ["C", "2i", 0.2764, 0.6301, 0.5795], ["C", "2i", 0.2867, 0.6853, 0.7343], ["C", "2i", 0.2883, 0.6588, 0.4843], ["C", "2i", 0.305, 0.7535, 0.8279], ["C", "2i", 0.3107, 0.7731, 0.6504], ["H", "2i", 0.1458, 0.0416, 0.351], ["H", "2i", 0.1777, 0.2169, 0.7509], ["H", "2i", 0.1928, 0.2673, 0.4769], ["H", "2i", 0.2059, 0.3317, 0.9068], ["H", "2i", 0.2602, 0.4675, 0.1864], ["H", "2i", 0.3094, 0.6914, 0.3116], ["H", "2i", 0.3379, 0.8846, 0.8474], ["H", "2i", 0.373, 0.97, 0.589], ["O", "2i", 0.2302, 0.4497, 0.614], ["O", "2i", 0.3321, 0.8311, 0.4675], ["O", "2i", 0.3615, 0.9635, 0.6448], ["Br", "2i", 0.1586, 0.0509, 0.1536], ["Br", "2i", 0.2914, 0.6989, 0.0164]]}}, "values": {"formation_energy_eV_per_atom": -0.13, "energy_above_hull_meV_per_atom": 283, "cohesive_energy_eV_per_atom": 5.34, "band_gap_eV": 2.34, "gap_is_direct": false, "least_direct_gap_eV": 2.39, "density_g_per_cm3": 2.02, "volume_Å3_per_atom": 11.62, "magnetic_order": "none", "covalent_groups_of_non_metals_per_formula_unit": {"C15H8Br2O3": 1}, "dimensions_of_bonding": 0, "is_polar": false, "nearest_neighbours_Å": {"H–O": 1.0, "C–H": 1.08, "C–O": 1.26, "C–C": 1.38, "C–Br": 1.9}, "neighbours": {"C1, C3, C4, C5, C7, C10 and C14": "1 H at 1.08 Å and 2 C at 1.38 to 1.40 Å (C–C–C 116 to 121°)", "C2 and C9": "2 C at 1.38 to 1.40 Å (122 to 123° apart) and 1 Br at 1.90 Å", "C6, C11, C13 and C15": "1 O at 1.26 to 1.39 Å and 2 C at 1.38 to 1.47 Å", "C8 and C12": "3 C at 1.40 to 1.47 Å", "H1, H2, H3, H4, H5, H6 and H7": "1 C at 1.08 Å", "H8": "1 O at 1.00 Å, facing 1 O at 1.70 Å (O–H···O 144°)", "O1": "2 C at 1.36 and 1.39 Å (106° apart)", "O2": "1 C at 1.26 Å", "O3": "1 H at 1.00 Å and 1 C at 1.32 Å", "Br1 and Br2": "1 C at 1.90 Å"}, "lowest_mixture_of_other_formulas": [{"formula": "C", "share_of_atoms": 0.536}, {"formula": "(H3O)Br", "space_group": "R3m", "share_of_atoms": 0.268, "formation_energy_eV_per_atom": -0.827, "structure_is_from": "the Materials Project"}, {"formula": "(H3O)Br·2H2O", "space_group": "Cc", "share_of_atoms": 0.196, "formation_energy_eV_per_atom": -0.978, "structure_is_from": "the Materials Project"}], "energy_above_that_mixture_meV_per_atom": 283}, "measured": ["Measured at 294 K: a = 7.072 Å, b = 7.088 Å, c = 14.607 Å, α = 92.23°, β = 103.09° and γ = 101.22° (Acta Crystallographica C, 2020; COD 2022235). The relaxed volume is 6.6% smaller. In the measured cell, the relaxed fractional coordinates put every atom but H within 0.19 Å of its measured place, and every H within 0.36 Å. A measured place of H is often rough, above all where it was found with X-rays, which hardly see H and put it too near the atom that it is bonded to."], "notes_on_the_results": {"notes": ["DFT reaches this structure both by itself and after a learned potential has taken the relaxation's first steps. No distortion of lower symmetry was looked for, except any that an order of spins or orbitals brings, so the crystal may be unstable against one.", "Its volume ends 7% smaller than in the measured structure from which it began. The calculation leaves out thermal and zero-point expansion.", "The strongest bonds, judged by their lengths, form separate C₁₅H₈O₃Br₂ groups, and the shortest contact between those is H–O at 2.37 Å. Between atoms other than H it is O–O at 2.89 Å.", "No moments survive from a start with parallel spins.", "The band gap is indirect, from the zone-boundary point k = (0, 0.5, −0.5) to the zone-boundary point k = (0.5, −0.5, 0). The least direct gap lies at a point near k = (0.16, 0.38, 0.35). Here k is in the reciprocal axes of the conventional cell."]}, "run_times": {"relaxation_and_ground_state": ["The learned potential PET-MAD, first guess at the structure, which DFT may not use (56 atoms): 35 s on 4 vCPUs (Intel Xeon).", "r²SCAN+rVV10 single point, 2 runs (56 atoms, 16 k-points, spin-polarised): 13 to 19 s each on 16 vCPUs (AMD EPYC).", "r²SCAN+rVV10 relaxation, 5 runs (56 atoms): from 12 s (18 k-points, 2 steps) to 37 s (16 k-points, 15 steps) on 16 vCPUs (AMD EPYC), summing to 2.0 min.", "r²SCAN+rVV10 single point with band energies, 2 runs (56 atoms, 18 k-points): 18 s (bands at 59 k-points) and 24 s (bands at 71 k-points) on 16 vCPUs (AMD EPYC).", "Together these used 54 vCPU-minutes."]}}